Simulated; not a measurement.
{"step": "Mo(CH2CHCH2)* + O* → Mo(CH2CHCH)* + OH*", "face": "Mo(110)", "about": "Part of a network of reactions for the thermal atomic layer deposition of Mo on itself. The slab was cut from the crystal at rev-vdW-DF2's lattice (a = 3.149 Å), and is 6.7 Å thick, with its lowest 50% of atoms held. In rev-vdW-DF2's tests of this slab with Cl, CO and an adatom, a finer k-mesh than the energies' moved an energy of adsorption by up to 0.03 eV (1.5%), a wider cell (where the site was the same) by 0.02 eV (0.8%), and more held layers by 0.02 eV (0.9%), where the percentages are of those energies' mean size. ", "method": "Plane-wave PAW DFT in our DFT code. rev-vdW-DF2 made the structures and vibrations, from starts that learned potentials proposed, and r²SCAN+rVV10, optB88-vdW and RPBE are single points on those structures. optB88-vdW is close kin to rev-vdW-DF2, so their agreement shows little, and RPBE has no dispersion, so it binds large fragments too weakly. A star marks what is adsorbed. Each fragment is alone in its cell on a clean face, where a film that grows is crowded and rough. Energies are electronic, with no zero-point energy unless they say so. The slab is Mo64, with its lowest 32 atoms held, in a cell of 1.12 nm² by 25 Å, with a dipole correction. Its k-mesh is 2×2 shifted for structures and 3×3 for energies, which are extrapolated from a Gaussian smearing of 0.2 eV. Each energy had a search for lower electronic states. rev-vdW-DF2's also tested for a magnet, and the other methods have spin only where it found one. Wavenumbers are with the slab held still, so by the reduced mass the stretch of a bond to one of its atoms is too low, by up to about half where that atom is much the lighter. Reactants and products are each at their lowest found, and apart, from runs that aren't among those timed here. Atoms count as bonded within 1.22 times the sum of their covalent radii plus 0.1 Å, and hollows of different stacking aren't told apart.", "search": "The learned potential PET-MAD began 18 scans and 40 guesses with the bonds half made, and refined the lowest, which it also tried at 24 other places. Another learned potential climbed from 32 copies of the lowest tops. DFT tried 3 of the lowest paths, and a lower one may exist. Moves between sites and conformers are taken to be faster than the step. One calculator jumped between all these structures, which is the likely cause of any warning on its trajectory's energy.", "known_errors": ["Against 15 barriers of small molecules on Ru, Rh, Ir and NiAl, derived from measurements (three are those of functionals that match molecular beams, one of them RPBE), the mean absolute error was 0.41 eV (46% of the mean size) in rev-vdW-DF2, 0.50 (55%) in r²SCAN+rVV10, 0.35 (39%) in optB88-vdW and 0.16 (18%) in RPBE. On average rev-vdW-DF2 put the 7 from the gas 0.56 eV (77%) too low, the 5 splittings on the surface 0.29 eV (31%) too low and the 3 recombinations 0.28 eV (22%) too high. In rev-vdW-DF2, 29 differences between them of over 0.2 eV (0.87 on average) were 58% off, and 86% had the right sign. So rev-vdW-DF2 missed our pass mark (0.2 eV and 25%, with differences under 50% off and 85% right in sign). RPBE met it. Trends between faces are barely tested. No measured case had a halogen, a precursor or a large ligand, or was on Mo or a silicide.", "In all 26 whole reactions that were checked against tabulated enthalpies (of metal halides, carbonyls and RuO₄), all four methods put the way from the gaseous precursor to the film too far uphill, by a mean 1.6 to 1.9 eV a molecule (47% to 57% of the mean size). Their spread doesn't show this error, and how it's shared among the steps is unknown.", "A random 162 steps were searched again on PET-MAD alone, about three times as hard and from another seed. In rev-vdW-DF2 its top was over 0.1 eV lower (about 14% of a typical barrier) in 24, and that much higher in 11. Only 10 of the lower ones were converged saddles that lead to the products, and those were at most 0.5 eV lower.", "As a test of the program alone, VASP made r²SCAN+rVV10 single points on the same structures for 1099 steps of smaller fragments without spin. Its barriers differed from our DFT code's by a mean 0.004 eV (0.6% of their mean size), and by at most 0.03."], "outcome": "The top is a saddle that was converged on DFT's forces, with a negative curvature along its mode. DFT relaxations from its two sides gave the structures before and after it. Those could stop at 0.05 eV/Å, so either may be a shelf and no true minimum.", "top_above_the_reactants_eV": {"rev-vdW-DF2": 1.23, "r²SCAN+rVV10": 1.3, "optB88-vdW": 1.29, "RPBE": 1.27, "range": "0.07 eV, 6% of their mean size (0.07 eV without RPBE)"}, "reaction_energy_eV": {"rev-vdW-DF2": 0.88, "r²SCAN+rVV10": 0.88, "optB88-vdW": 0.88, "RPBE": 0.86, "range": "0.02 eV, 2% of their mean size (0.00 eV without RPBE)", "signs": "agree"}, "rates": {"about": "By transition-state theory, at kT/h over the highest in free energy of the top and the two sides, with no tunnelling, diffusion or count of equivalent paths. Where two fragments meet, a constant is per site, and is to be multiplied by both coverages. The adsorbate's atoms vibrate harmonically on a rigid slab, with imaginary modes and those under 50 cm⁻¹ raised to that, which understates the entropy of what is loosely bound.", "°C": [200, 300, 400], "forward": {"rev-vdW-DF2_zero_point_change_to_the_top_eV": -0.11, "rev-vdW-DF2_prefactor_over_the_top_at_300_°C_per_s": "6.1e+12", "log10_rate_constant_per_s": {"rev-vdW-DF2": [0.8, 2.9, 4.4], "r²SCAN+rVV10": [0.1, 2.3, 3.9], "optB88-vdW": [0.2, 2.5, 4.0], "RPBE": [0.3, 2.6, 4.1], "range": [0.7, 0.6, 0.5], "range_without_RPBE": [0.7, 0.6, 0.5]}}, "backward": {"rev-vdW-DF2_zero_point_change_to_the_top_eV": -0.12, "rev-vdW-DF2_prefactor_over_the_top_at_300_°C_per_s": "3.0e+12", "log10_rate_constant_per_s": {"rev-vdW-DF2": [10.0, 10.4, 10.7], "r²SCAN+rVV10": [9.3, 9.8, 10.2], "optB88-vdW": [9.4, 10.0, 10.3], "RPBE": [9.4, 9.9, 10.3], "range": [0.7, 0.6, 0.5], "range_without_RPBE": [0.7, 0.6, 0.5]}}}, "in_rev-vdW-DF2": {"apart": {"Mo(CH2CHCH2)*": "Mo to 4 Mo; C to 3 Mo; H to 1 Mo; C to 1 Mo; C to 2 Mo", "O*": "O to 3 Mo", "Mo(CH2CHCH)*": "Mo to 4 Mo; C to 3 Mo; H to 1 Mo (×2); C to 1 Mo; C to 2 Mo", "OH*": "O to 3 Mo"}, "along_the_path": {"before": {"eV_against_the_top_on_the_structures_mesh": -1.21, "parting_C2–H4_Å": 1.12, "forming_H4–O10_Å": 2.7, "bonded": "Mo to 4 Mo; C to 2 Mo; C to 1 Mo; C to 3 Mo; H to 1 Mo; O to 3 Mo"}, "top": {"eV_against_the_top_on_the_structures_mesh": 0.0, "parting_C2–H4_Å": 1.51, "forming_H4–O10_Å": 1.24, "bonded": "Mo to 4 Mo; C to 3 Mo; H to 1 Mo (×2); C to 1 Mo; C to 2 Mo; O to 3 Mo"}, "after": {"eV_against_the_top_on_the_structures_mesh": -0.48, "parting_C2–H4_Å": 2.95, "forming_H4–O10_Å": 0.97, "bonded": "Mo to 4 Mo; C to 3 Mo; H to 1 Mo; C to 1 Mo; C to 2 Mo; O to 3 Mo"}}, "at_the_top": {"bonds_to_the_slab_Å": {"Mo1–Mo(s)": [2.39, 2.39, 2.74, 2.94], "C2–Mo(s)": [2.2, 2.32, 2.43], "H3–Mo(s)": [2.17], "H4–Mo(s)": [1.98], "C5–Mo(s)": [2.18], "C7–Mo(s)": [2.33, 2.41], "O10–Mo(s)": [2.1, 2.11, 2.23]}, "own_bonds_Å": {"Mo1–C5": 2.67, "C2–C5": 1.46, "C5–C7": 1.47, "H4–O10": 1.24}, "bader_charge_e": -1.87, "bader_charges_e": {"Mo1": 0.01, "C2": -0.62, "C5": -0.21, "C7": -0.34, "O10": -1.11}, "work_function_eV": {"clean": 4.84, "with_it": 4.14}, "d_band_centre_of_the_bonded_atoms_when_clean_eV": -0.21, "largest_move_of_a_slab_atom_Å": 0.23, "wavenumbers_cm-1": "1456i 98 129 174 203 231 299 318 355 388 423 457 493 564 698 754 818 949 968 1013 1081 1104 1200 1267 1331 1458 2574 2624 2787 3020", "structure_Å": "Mo1 0.00 0.00 1.85; C2 1.56 -3.08 1.70; H3 0.57 -3.46 2.09; H4 2.18 -4.45 1.86; C5 1.89 -1.81 2.35; H6 1.28 -1.46 3.21; C7 3.19 -1.19 2.09; H8 4.06 -1.90 2.17; H9 3.37 -0.26 2.64; O10 2.32 -5.60 1.42; Mo(s) -0.99 -1.21 0.04; Mo(s) -1.91 1.32 0.04; Mo(s) 1.79 -1.30 0.23; Mo(s) 0.88 1.29 0.05; Mo(s) -0.08 -3.73 0.04; Mo(s) 2.77 -3.90 0.05; Mo(s) 4.51 -1.35 0.07; Mo(s) 0.89 -6.40 0.11; Mo(s) 3.69 -6.44 0.06"}}, "run_times": ["a search for a fragment's poses with the learned potential PET-MAD (73 atoms): 342 s on 16 vCPUs (AMD EPYC).", "a search for a step's saddles with the learned potential PET-MAD (74 atoms): 1,698 s on 16 vCPUs (AMD EPYC).", "rev-vdW-DF2 search for a saddle and its ends in our DFT code, with the learned potential PET-MAD choosing the steps, 2 runs (74 atoms): 786 to 814 s each on 16 vCPUs (AMD EPYC).", "rev-vdW-DF2 relaxation of a slab in our DFT code (64 atoms): 29 s on 16 vCPUs (AMD EPYC).", "rev-vdW-DF2 single point on a slab in our DFT code, with a search for lower electronic states, 3 runs (64 to 74 atoms): 20 to 368 s each on 16 vCPUs (AMD EPYC).", "r²SCAN+rVV10 single point on a slab in our DFT code, with a search for lower electronic states, 2 runs (64 to 74 atoms): 166 to 220 s each on 16 vCPUs (AMD EPYC).", "optB88-vdW single point on a slab in our DFT code, with a search for lower electronic states, 2 runs (64 to 74 atoms): 41 to 89 s each on 16 vCPUs (AMD EPYC).", "RPBE single point on a slab in our DFT code, with a search for lower electronic states, 2 runs (64 to 74 atoms): 45 to 72 s each on 16 vCPUs (AMD EPYC).", "searches for saddles and their ends with a learned potential, and not DFT (74 atoms): 18 s on one shared H100.", "rev-vdW-DF2 force constants of an adsorbate by finite differences in our DFT code, 2 runs (74 atoms): 594 to 689 s each on 16 vCPUs (AMD EPYC)."]}